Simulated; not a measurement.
{"formula": "RbTl2PaTe4", "space_group": "P2/m", "property": "electric field gradients and quadrupole couplings", "method": {"name": "r²SCAN+rVV10", "program": "dft", "known_error": "In our tests on 74 crystals, 83 quadrupole couplings of various elements lay typically 10% from the measured ones, and within 25% four times in five, though small ones can be far off."}, "notes": ["The gradients are for atoms at rest. Vzz is the tensor's principal value of largest size. A coupling is the size of eQVzz/h, for the isotope's tabulated quadrupole moment Q (Stone, IAEA, INDC(NDS)-0833, 2021). A site's number counts its element's sites in the structure's order.", "Spin–orbit coupling is left out, which can move the gradients at and beside Tl, Pa and Te. In our tests it moved some heavy elements' by next to nothing, and Bi's in Bi₂Se₃ by over half.", "We haven't compared a gradient at Tl1 and Tl2 with measurement, so the known error doesn't cover it.", "The remaining notes are on the crystal's structure and ground state.", "Few compounds of Pa have been made, so a missing competing phase is likelier than usual.", "The ground state's two gaps alone don't show whether spin–orbit coupling has inverted the bands.", "With spin–orbit coupling a gap in r²SCAN+rVV10 is usually too narrow, unless the bands are inverted, so it needn't be nearer the real one than the gap without."], "caution": "Some of these results are doubtful; see the notes after them.", "values": {"sites": {"Rb": {"Vzz_1e21_V_per_m2": -3.04, "asymmetry": 0.36, "Vzz_axis": "at 46° to its shortest bond (to Te)", "isotope": "87Rb", "quadrupole_coupling_size_MHz": 9.81, "highest_NQR_line_MHz": 5.01}, "Tl1": {"Vzz_1e21_V_per_m2": -2.26, "asymmetry": 0.55}, "Tl2": {"Vzz_1e21_V_per_m2": 2.94, "asymmetry": 0.67}, "Pa": {"Vzz_1e21_V_per_m2": null}, "Te1": {"Vzz_1e21_V_per_m2": -8.78, "asymmetry": 0.54}, "Te2": {"Vzz_1e21_V_per_m2": 4.2, "asymmetry": 0.84}}}, "structure": {"cell": {"a": 8.249, "b": 4.57, "c": 8.447, "beta": 107.63}, "sites": [["Rb", "1a", 0, 0, 0], ["Tl", "1e", 0.5, 0.5, 0], ["Tl", "1g", 0.5, 0, 0.5], ["Pa", "1f", 0, 0.5, 0.5], ["Te", "2m", 0.2185, 0, 0.7054], ["Te", "2n", 0.2293, 0.5, 0.2951]], "relaxed_in": "r²SCAN+rVV10", "starting_structure": "a calculated one from the Alexandria database"}, "ground_state": {"method": "r²SCAN+rVV10", "program": "dft", "energy_above_hull_meV_per_atom": 50, "magnetic_order": "none"}, "notes_on_the_results": {"notes": ["In 10²¹ V/m², Vzz comes out as −29.3 (asymmetry 0.46) at Pa. That isn't given as a value, since the f shell may be partly filled, and this calculation can't be relied on for which of its orbitals are filled.", "Where the asymmetry is near 1, Vzz's sign and axis say little.", "The remaining notes are on the crystal's structure and ground state.", "In r²SCAN+rVV10, a gap as narrow as this crystal's is often half the real one, or less."]}, "run_times": {"this_property": ["r²SCAN+rVV10 single point with electric field gradients (8 atoms, 120 k-points): 61 s on 4 vCPUs (Intel Xeon)."]}}